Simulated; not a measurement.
{"material": "amorphous La₀.₉Nb₀.₁O₁.₆ on GaN", "family": "amorphous insulators on GaN and silicon carbide", "design": {"channel": "GaN", "host": "La", "guest": "Nb", "share": 0.1, "nitrogen": 0}, "what": "one periodic stack of amorphous La₀.₉Nb₀.₁O₁.₆ and GaN(0001), with two interfaces", "formula": "Ga120La34Nb4H18N120O70", "method": "Quenched from the melt with the learned potential PET-MAD, and partly relaxed in r²SCAN with the channel's inner planes held. The barriers use this stack's line-up, HSE06 edges for the channel, and dielectric-dependent PBE0 edges for the vibrating glass. The channel is two mirrored halves, whose backs are capped with hydrogen and face each other across a gap.", "check_against_measurements": {"summary": "Barriers for holes were compared with 18 photoemission values from three groups, mostly of simple oxides on GaN. A change of insulator within one group's values was 0.63 eV off, against 1.03 eV for predicting no change, but among the metal oxides alone it was hardly better than predicting no change. Barriers for electrons failed the same check (1.6 eV off, no better than no change), and oxynitrides, the interface's own dipole and the other properties are unchecked.", "properties": {"barrier for holes": {"bar": "missed, with an error in a change of 0.63 eV, where 0.5 was allowed and predicting no change gives 1.03", "least_change_taken_as_resolved": "0.65 eV"}}, "failed": {"barrier for electrons": "an error in a change of 1.63 eV, against a bar of 0.50 and 1.60 for predicting no change"}}, "known_limit": "Against 12 measured cases on GaN and SiC, ten of this method's conduction edges were within about 0.8 eV, as often high as low. MgO's was about 3 eV too low, and that of an oxide of Al and Ti 1.5 eV too high. So a change in the barrier for electrons between insulators was no better than predicting none.", "caveats": ["By our own rule, a cell is partly crystallised if its cations' strongest Bragg peak is over half a perfect crystal's. Glassy ones have 0.15 to 0.4 of it, and some lie between.", "The hybrid's gaps of these glasses can miss those of real films by about 2 eV either way. Silica's is 9.9 eV against a measured 8.9 (Afanas'ev and Stesmans, 2000), and MgO's barriers on GaN are 2.3 eV for holes and 0.1 for electrons, against a measured 1.2 and 2.8 (Supardan and colleagues, 2019)."], "against_photoemission": "This very pair wasn't compared. In the check's La₂O₃ on GaN, the barrier for holes is 0.97 eV below one group's measured value. This design may miss by another amount.", "quench_ps": 13.8, "partly_crystallised": false, "strongest_bragg_peak_of_the_cations": 0.341, "barriers_ev": {"electrons": 1.995, "holes": -0.054}, "r2scan_gap_at_one_k_point_ev": 1.852, "largest_force_left_ev_angstrom": 0.597, "structure_from_learned_potential": {"lattice_angstrom": [[9.567, 5.524, 0.0], [-9.567, 5.524, 0.0], [0.0, 0.0, 48.787]], "sites_fractional": [["Ga", 0.0039, 0.5025, 0.5759], ["Ga", 0.1666, 0.8316, 0.5764], ["Ga", 0.9973, 0.0027, 0.5755], ["Ga", 0.1668, 0.3333, 0.5681], ["Ga", 0.3348, 0.6704, 0.5768], ["Ga", 0.3365, 0.1696, 0.5766], ["Ga", 0.4988, 0.4974, 0.5777], ["Ga", 0.6722, 0.8356, 0.5762], ["Ga", 0.5004, 0.0003, 0.5681], ["Ga", 0.6643, 0.3355, 0.576], ["Ga", 0.8331, 0.6669, 0.5681], ["Ga", 0.8292, 0.1581, 0.5751], ["N", 0.1686, 0.6677, 0.5619], ["N", 0.3321, 0.9999, 0.5622], ["N", 0.1678, 0.1657, 0.5619], ["N", 0.3345, 0.5027, 0.5626], ["N", 0.5044, 0.834, 0.5621], ["N", 0.4995, 0.3347, 0.562], ["N", 0.6639, 0.6648, 0.5622], ["N", 0.8329, 0.998, 0.5606], ["N", 0.6678, 0.1696, 0.5619], ["N", 0.8351, 0.4997, 0.562], ["N", 0.0011, 0.8363, 0.5623], ["N", 0.9963, 0.3299, 0.5624], ["Ga", 0.1672, 0.667, 0.5222], ["Ga", 0.3316, 0.0001, 0.5214], ["Ga", 0.167, 0.165, 0.5213], ["Ga", 0.3355, 0.5022, 0.5216], ["Ga", 0.5006, 0.8318, 0.5214], ["Ga", 0.4998, 0.3337, 0.5223], ["Ga", 0.6645, 0.6662, 0.5215], ["Ga", 0.8332, 0.9995, 0.5214], ["Ga", 0.6682, 0.1686, 0.5212], ["Ga", 0.8335, 0.4984, 0.5213], ["Ga", 0.0018, 0.8353, 0.5214], ["Ga", 0.9981, 0.333, 0.5213], ["N", 0.0, 0.5, 0.5088], ["N", 0.1667, 0.8333, 0.5088], ["N", 0.0, 0.0, 0.5088], ["N", 0.1667, 0.3333, 0.5088], ["N", 0.3333, 0.6667, 0.5088], ["N", 0.3333, 0.1667, 0.5088], ["N", 0.5, 0.5, 0.5088], ["N", 0.6667, 0.8333, 0.5088], ["N", 0.5, 0.0, 0.5088], ["N", 0.6667, 0.3333, 0.5088], ["N", 0.8333, 0.6667, 0.5088], ["N", 0.8333, 0.1667, 0.5088], ["Ga", 0.0, 0.5, 0.4686], ["Ga", 0.1667, 0.8333, 0.4686], ["Ga", 0.0, 0.0, 0.4686], ["Ga", 0.1667, 0.3333, 0.4686], ["Ga", 0.3333, 0.6667, 0.4686], ["Ga", 0.3333, 0.1667, 0.4686], ["Ga", 0.5, 0.5, 0.4686], ["Ga", 0.6667, 0.8333, 0.4686], ["Ga", 0.5, 0.0, 0.4686], ["Ga", 0.6667, 0.3333, 0.4686], ["Ga", 0.8333, 0.6667, 0.4686], ["Ga", 0.8333, 0.1667, 0.4686], ["N", 0.1667, 0.6667, 0.4555], ["N", 0.3333, 1.0, 0.4555], ["N", 0.1667, 0.1667, 0.4555], ["N", 0.3333, 0.5, 0.4555], ["N", 0.5, 0.8333, 0.4555], ["N", 0.5, 0.3333, 0.4555], ["N", 0.6667, 0.6667, 0.4555], ["N", 0.8333, 1.0, 0.4555], ["N", 0.6667, 0.1667, 0.4555], ["N", 0.8333, 0.5, 0.4555], ["N", 0.0, 0.8333, 0.4555], ["N", 1.0, 0.3333, 0.4555], ["Ga", 0.1667, 0.6667, 0.4154], ["Ga", 0.3333, 1.0, 0.4154], ["Ga", 0.1667, 0.1667, 0.4154], ["Ga", 0.3333, 0.5, 0.4154], ["Ga", 0.5, 0.8333, 0.4154], ["Ga", 0.5, 0.3333, 0.4154], ["Ga", 0.6667, 0.6667, 0.4154], ["Ga", 0.8333, 1.0, 0.4154], ["Ga", 0.6667, 0.1667, 0.4154], ["Ga", 0.8333, 0.5, 0.4154], ["Ga", 0.0, 0.8333, 0.4154], ["Ga", 1.0, 0.3333, 0.4154], ["N", 0.0, 0.5, 0.4023], ["N", 0.1667, 0.8333, 0.4023], ["N", 0.0, 0.0, 0.4023], ["N", 0.1667, 0.3333, 0.4023], ["N", 0.3333, 0.6667, 0.4023], ["N", 0.3333, 0.1667, 0.4023], ["N", 0.5, 0.5, 0.4023], ["N", 0.6667, 0.8333, 0.4023], ["N", 0.5, 0.0, 0.4023], ["N", 0.6667, 0.3333, 0.4023], ["N", 0.8333, 0.6667, 0.4023], ["N", 0.8333, 0.1667, 0.4023], ["Ga", 0.0, 0.5, 0.3622], ["Ga", 0.1667, 0.8333, 0.3622], ["Ga", 0.0, 0.0, 0.3622], ["Ga", 0.1667, 0.3333, 0.3622], ["Ga", 0.3333, 0.6667, 0.3622], ["Ga", 0.3333, 0.1667, 0.3622], ["Ga", 0.5, 0.5, 0.3622], ["Ga", 0.6667, 0.8333, 0.3622], ["Ga", 0.5, 0.0, 0.3622], ["Ga", 0.6667, 0.3333, 0.3622], ["Ga", 0.8333, 0.6667, 0.3622], ["Ga", 0.8333, 0.1667, 0.3622], ["N", 0.1667, 0.6667, 0.349], ["N", 0.3333, 1.0, 0.349], ["N", 0.1667, 0.1667, 0.349], ["N", 0.3333, 0.5, 0.349], ["N", 0.5, 0.8333, 0.349], ["N", 0.5, 0.3333, 0.349], ["N", 0.6667, 0.6667, 0.349], ["N", 0.8333, 1.0, 0.349], ["N", 0.6667, 0.1667, 0.349], ["N", 0.8333, 0.5, 0.349], ["N", 0.0, 0.8333, 0.349], ["N", 1.0, 0.3333, 0.349], ["H", 0.3333, 1.0, 0.3281], ["H", 0.1667, 0.1667, 0.3281], ["H", 0.3333, 0.5, 0.3281], ["H", 0.5, 0.8333, 0.3281], ["H", 0.6667, 0.6667, 0.3281], ["H", 0.6667, 0.1667, 0.3281], ["H", 0.8333, 0.5, 0.3281], ["H", 0.0, 0.8333, 0.3281], ["H", 1.0, 0.3333, 0.3281], ["Ga", 0.0019, 0.4991, 0.9966], ["Ga", 0.168, 0.827, 0.0004], ["Ga", 0.0015, 0.9861, 0.9982], ["Ga", 0.1672, 0.3303, 0.0074], ["Ga", 0.3382, 0.6666, 0.9988], ["Ga", 0.3346, 0.1599, 0.0006], ["Ga", 0.4931, 0.4888, 0.0018], ["Ga", 0.6721, 0.8393, 0.9989], ["Ga", 0.5087, 0.0041, 0.9978], ["Ga", 0.6695, 0.3309, 0.0087], ["Ga", 0.824, 0.6591, 0.9983], ["Ga", 0.8444, 0.1626, 0.0002], ["N", 0.1679, 0.6594, 0.0124], ["N", 0.3373, 0.9958, 0.0128], ["N", 0.1665, 0.1608, 0.0124], ["N", 0.3329, 0.498, 0.0145], ["N", 0.5036, 0.8365, 0.0121], ["N", 0.4999, 0.3266, 0.0145], ["N", 0.6595, 0.6623, 0.0122], ["N", 0.8414, 0.9972, 0.0135], ["N", 0.6758, 0.1658, 0.0132], ["N", 0.8366, 0.4992, 0.0128], ["N", 0.9966, 0.8206, 0.0132], ["N", 0.0024, 0.3357, 0.0133], ["Ga", 0.1669, 0.6654, 0.0526], ["Ga", 0.3341, 0.9985, 0.053], ["Ga", 0.1657, 0.1635, 0.0538], ["Ga", 0.3345, 0.502, 0.0545], ["Ga", 0.5007, 0.8339, 0.0525], ["Ga", 0.4983, 0.3326, 0.0549], ["Ga", 0.6666, 0.6673, 0.0527], ["Ga", 0.8345, 0.9989, 0.0532], ["Ga", 0.6672, 0.1635, 0.0541], ["Ga", 0.837, 0.5033, 0.0537], ["Ga", 0.9997, 0.8317, 0.0529], ["Ga", 0.9986, 0.3344, 0.0538], ["N", 0.0, 0.5, 0.0664], ["N", 0.1667, 0.8333, 0.0664], ["N", 0.0, 0.0, 0.0664], ["N", 0.1667, 0.3333, 0.0664], ["N", 0.3333, 0.6667, 0.0664], ["N", 0.3333, 0.1667, 0.0664], ["N", 0.5, 0.5, 0.0664], ["N", 0.6667, 0.8333, 0.0664], ["N", 0.5, 0.0, 0.0664], ["N", 0.6667, 0.3333, 0.0664], ["N", 0.8333, 0.6667, 0.0664], ["N", 0.8333, 0.1667, 0.0664], ["Ga", 0.0, 0.5, 0.1065], ["Ga", 0.1667, 0.8333, 0.1065], ["Ga", 0.0, 0.0, 0.1065], ["Ga", 0.1667, 0.3333, 0.1065], ["Ga", 0.3333, 0.6667, 0.1065], ["Ga", 0.3333, 0.1667, 0.1065], ["Ga", 0.5, 0.5, 0.1065], ["Ga", 0.6667, 0.8333, 0.1065], ["Ga", 0.5, 0.0, 0.1065], ["Ga", 0.6667, 0.3333, 0.1065], ["Ga", 0.8333, 0.6667, 0.1065], ["Ga", 0.8333, 0.1667, 0.1065], ["N", 0.1667, 0.6667, 0.1196], ["N", 0.3333, 1.0, 0.1196], ["N", 0.1667, 0.1667, 0.1196], ["N", 0.3333, 0.5, 0.1196], ["N", 0.5, 0.8333, 0.1196], ["N", 0.5, 0.3333, 0.1196], ["N", 0.6667, 0.6667, 0.1196], ["N", 0.8333, 1.0, 0.1196], ["N", 0.6667, 0.1667, 0.1196], ["N", 0.8333, 0.5, 0.1196], ["N", 0.0, 0.8333, 0.1196], ["N", 1.0, 0.3333, 0.1196], ["Ga", 0.1667, 0.6667, 0.1597], ["Ga", 0.3333, 1.0, 0.1597], ["Ga", 0.1667, 0.1667, 0.1597], ["Ga", 0.3333, 0.5, 0.1597], ["Ga", 0.5, 0.8333, 0.1597], ["Ga", 0.5, 0.3333, 0.1597], ["Ga", 0.6667, 0.6667, 0.1597], ["Ga", 0.8333, 1.0, 0.1597], ["Ga", 0.6667, 0.1667, 0.1597], ["Ga", 0.8333, 0.5, 0.1597], ["Ga", 0.0, 0.8333, 0.1597], ["Ga", 1.0, 0.3333, 0.1597], ["N", 0.0, 0.5, 0.1728], ["N", 0.1667, 0.8333, 0.1728], ["N", 0.0, 0.0, 0.1728], ["N", 0.1667, 0.3333, 0.1728], ["N", 0.3333, 0.6667, 0.1728], ["N", 0.3333, 0.1667, 0.1728], ["N", 0.5, 0.5, 0.1728], ["N", 0.6667, 0.8333, 0.1728], ["N", 0.5, 0.0, 0.1728], ["N", 0.6667, 0.3333, 0.1728], ["N", 0.8333, 0.6667, 0.1728], ["N", 0.8333, 0.1667, 0.1728], ["Ga", 0.0, 0.5, 0.2129], ["Ga", 0.1667, 0.8333, 0.2129], ["Ga", 0.0, 0.0, 0.2129], ["Ga", 0.1667, 0.3333, 0.2129], ["Ga", 0.3333, 0.6667, 0.2129], ["Ga", 0.3333, 0.1667, 0.2129], ["Ga", 0.5, 0.5, 0.2129], ["Ga", 0.6667, 0.8333, 0.2129], ["Ga", 0.5, 0.0, 0.2129], ["Ga", 0.6667, 0.3333, 0.2129], ["Ga", 0.8333, 0.6667, 0.2129], ["Ga", 0.8333, 0.1667, 0.2129], ["N", 0.1667, 0.6667, 0.2261], ["N", 0.3333, 1.0, 0.2261], ["N", 0.1667, 0.1667, 0.2261], ["N", 0.3333, 0.5, 0.2261], ["N", 0.5, 0.8333, 0.2261], ["N", 0.5, 0.3333, 0.2261], ["N", 0.6667, 0.6667, 0.2261], ["N", 0.8333, 1.0, 0.2261], ["N", 0.6667, 0.1667, 0.2261], ["N", 0.8333, 0.5, 0.2261], ["N", 0.0, 0.8333, 0.2261], ["N", 1.0, 0.3333, 0.2261], ["H", 0.3333, 1.0, 0.247], ["H", 0.1667, 0.1667, 0.247], ["H", 0.3333, 0.5, 0.247], ["H", 0.5, 0.8333, 0.247], ["H", 0.6667, 0.6667, 0.247], ["H", 0.6667, 0.1667, 0.247], ["H", 0.8333, 0.5, 0.247], ["H", 0.0, 0.8333, 0.247], ["H", 1.0, 0.3333, 0.247], ["La", 0.4843, 0.2278, 0.7729], ["Nb", 0.8309, 0.9939, 0.6395], ["O", 0.9565, 0.5147, 0.8439], ["O", 0.7648, 0.1048, 0.7317], ["O", 0.6515, 0.5358, 0.8588], ["La", 0.5012, 0.3243, 0.6466], ["O", 0.156, 0.4573, 0.8776], ["O", 0.7282, 0.8083, 0.9059], ["O", 0.3228, 0.1479, 0.9118], ["La", 0.1574, 0.9099, 0.7984], ["O", 0.1544, 0.3628, 0.7745], ["O", 0.9404, 0.2165, 0.8206], ["O", 0.6381, 0.7177, 0.8132], ["Nb", 0.1616, 0.2346, 0.7468], ["La", 0.5111, 0.6736, 0.6444], ["O", 0.4986, 0.5005, 0.6146], ["O", 0.0948, 0.7018, 0.771], ["O", 0.7725, 0.3677, 0.8985], ["O", 0.7827, 0.6243, 0.9614], ["O", 0.324, 0.8116, 0.7254], ["O", 0.3591, 0.6516, 0.9622], ["O", 0.6609, 0.2808, 0.6702], ["O", 0.0096, 0.4956, 0.6128], ["La", 0.0977, 0.3765, 0.69], ["O", 0.4127, 0.9941, 0.7869], ["O", 0.4746, 0.4242, 0.912], ["O", 0.7333, 0.9402, 0.8527], ["O", 0.3234, 0.1321, 0.6743], ["La", 0.5269, 0.5444, 0.7183], ["La", 0.4009, 0.5116, 0.87], ["La", 0.7333, 0.296, 0.7133], ["La", 0.1996, 0.5974, 0.7492], ["O", 0.546, 0.0563, 0.9609], ["La", 0.2056, 0.0303, 0.8703], ["O", 0.6668, 0.3386, 0.6129], ["La", 0.8821, 0.254, 0.7746], ["O", 0.9702, 0.493, 0.6728], ["O", 0.6979, 0.838, 0.6132], ["La", 0.5154, 0.9849, 0.8268], ["O", 0.2864, 0.159, 0.7981], ["La", 0.8362, 0.9515, 0.8078], ["O", 0.3543, 0.6941, 0.6133], ["La", 0.2702, 0.9814, 0.7102], ["O", 0.5355, 0.4903, 0.7717], ["O", 0.4228, 0.7692, 0.8527], ["La", 0.8192, 0.7898, 0.8661], ["O", 0.3546, 0.4928, 0.8211], ["La", 0.1839, 0.6742, 0.8616], ["O", 0.7302, 0.5098, 0.72], ["La", 0.9009, 0.022, 0.933], ["La", 0.1713, 0.664, 0.644], ["O", 0.9237, 0.1668, 0.6613], ["O", 0.7999, 0.1316, 0.906], ["O", 0.801, 0.1208, 0.6119], ["O", 0.34, 0.1548, 0.9631], ["La", 0.5562, 0.2949, 0.8797], ["La", 0.5395, 0.9314, 0.7489], ["Nb", 0.3391, 0.2901, 0.9369], ["La", 0.5771, 0.651, 0.941], ["O", 0.0385, 0.9966, 0.8362], ["O", 0.6591, 0.2475, 0.8409], ["La", 0.8302, 0.3139, 0.6388], ["La", 0.8856, 0.6709, 0.6827], ["O", 0.5148, 0.1294, 0.7327], ["O", 0.2927, 0.1778, 0.742], ["O", 0.1713, 0.7233, 0.908], ["O", 0.2518, 0.8943, 0.8385], ["O", 0.4222, 0.6951, 0.7738], ["O", 0.4249, 0.6603, 0.9069], ["La", 0.3513, 0.9719, 0.9343], ["O", 0.0117, 0.0922, 0.77], ["O", 0.4375, 0.4324, 0.9658], ["O", 0.0114, 0.9492, 0.9618], ["O", 0.2836, 0.5546, 0.6683], ["O", 0.6801, 0.9106, 0.6642], ["O", 0.1783, 0.8145, 0.9631], ["O", 0.9832, 0.4143, 0.7322], ["Nb", 0.4845, 0.5963, 0.7943], ["O", 0.9893, 0.0215, 0.6125], ["La", 0.1524, 0.9976, 0.6417], ["O", 0.699, 0.8639, 0.9618], ["La", 0.5793, 0.8979, 0.8896], ["O", 0.8924, 0.7405, 0.8008], ["O", 0.1756, 0.2922, 0.9335], ["La", 0.1709, 0.2516, 0.8192], ["O", 0.2702, 0.4218, 0.7259], ["O", 0.0564, 0.1683, 0.7148], ["O", 0.5975, 0.5562, 0.6737], ["O", 0.1576, 0.8293, 0.6132], ["La", 0.8345, 0.9583, 0.7082], ["La", 0.1936, 0.5402, 0.9292], ["O", 0.685, 0.0228, 0.7903], ["La", 0.7738, 0.4974, 0.8225], ["O", 0.9113, 0.8985, 0.6618], ["La", 0.8739, 0.639, 0.7573], ["O", 0.3189, 0.2685, 0.8591], ["O", 0.4701, 0.0373, 0.8887], ["O", 0.9841, 0.4888, 0.9585], ["O", 0.8797, 0.1758, 0.9634], ["O", 0.9504, 0.8068, 0.7207], ["O", 0.1285, 0.8164, 0.6732], ["La", 0.7659, 0.2641, 0.9392], ["O", 0.0074, 0.8813, 0.8969], ["La", 0.9848, 0.7305, 0.9361], ["La", 0.8871, 0.2896, 0.8639], ["O", 0.6349, 0.7747, 0.7275], ["O", 0.758, 0.3831, 0.7784], ["O", 0.334, 0.1683, 0.6135]]}, "structure_after_r2scan": {"lattice_angstrom": [[9.567, 5.524, 0.0], [-9.567, 5.524, 0.0], [0.0, 0.0, 48.787]], "sites_fractional": [["Ga", 0.0029, 0.5032, 0.5768], ["Ga", 0.1647, 0.8313, 0.577], ["Ga", 0.9953, 0.0049, 0.576], ["Ga", 0.1655, 0.3333, 0.5692], ["Ga", 0.3315, 0.6706, 0.5773], ["Ga", 0.3353, 0.1696, 0.5767], ["Ga", 0.4969, 0.4978, 0.5776], ["Ga", 0.6711, 0.8358, 0.5763], ["Ga", 0.4998, 0.0003, 0.5692], ["Ga", 0.6627, 0.3359, 0.5763], ["Ga", 0.8327, 0.6678, 0.569], ["Ga", 0.8273, 0.1592, 0.5758], ["N", 0.1662, 0.6679, 0.5619], ["N", 0.3314, 0.9993, 0.5623], ["N", 0.1668, 0.1666, 0.5617], ["N", 0.3321, 0.5032, 0.5625], ["N", 0.5025, 0.8337, 0.5622], ["N", 0.4982, 0.3351, 0.5618], ["N", 0.6636, 0.6652, 0.5621], ["N", 0.831, 0.9996, 0.5606], ["N", 0.6659, 0.1698, 0.5618], ["N", 0.8345, 0.5008, 0.562], ["N", 0.9996, 0.838, 0.5624], ["N", 0.9953, 0.3304, 0.5626], ["Ga", 0.1669, 0.667, 0.5226], ["Ga", 0.3317, 1.0, 0.522], ["Ga", 0.1669, 0.1654, 0.5217], ["Ga", 0.3349, 0.5021, 0.5222], ["Ga", 0.5005, 0.832, 0.5219], ["Ga", 0.4997, 0.3338, 0.5226], ["Ga", 0.6646, 0.6662, 0.5219], ["Ga", 0.833, 0.9998, 0.5218], ["Ga", 0.6678, 0.1684, 0.5217], ["Ga", 0.8336, 0.4987, 0.5218], ["Ga", 0.0015, 0.8355, 0.522], ["Ga", 0.998, 0.3329, 0.522], ["N", 0.0, 0.5, 0.5088], ["N", 0.1667, 0.8333, 0.5088], ["N", 0.0, 0.0, 0.5088], ["N", 0.1667, 0.3333, 0.5088], ["N", 0.3333, 0.6667, 0.5088], ["N", 0.3333, 0.1667, 0.5088], ["N", 0.5, 0.5, 0.5088], ["N", 0.6667, 0.8333, 0.5088], ["N", 0.5, 0.0, 0.5088], ["N", 0.6667, 0.3333, 0.5088], ["N", 0.8333, 0.6667, 0.5088], ["N", 0.8333, 0.1667, 0.5088], ["Ga", 0.0, 0.5, 0.4686], ["Ga", 0.1667, 0.8333, 0.4686], ["Ga", 0.0, 0.0, 0.4686], ["Ga", 0.1667, 0.3333, 0.4686], ["Ga", 0.3333, 0.6667, 0.4686], ["Ga", 0.3333, 0.1667, 0.4686], ["Ga", 0.5, 0.5, 0.4686], ["Ga", 0.6667, 0.8333, 0.4686], ["Ga", 0.5, 0.0, 0.4686], ["Ga", 0.6667, 0.3333, 0.4686], ["Ga", 0.8333, 0.6667, 0.4686], ["Ga", 0.8333, 0.1667, 0.4686], ["N", 0.1667, 0.6667, 0.4555], ["N", 0.3333, 1.0, 0.4555], ["N", 0.1667, 0.1667, 0.4555], ["N", 0.3333, 0.5, 0.4555], ["N", 0.5, 0.8333, 0.4555], ["N", 0.5, 0.3333, 0.4555], ["N", 0.6667, 0.6667, 0.4555], ["N", 0.8333, 1.0, 0.4555], ["N", 0.6667, 0.1667, 0.4555], ["N", 0.8333, 0.5, 0.4555], ["N", 0.0, 0.8333, 0.4555], ["N", 1.0, 0.3333, 0.4555], ["Ga", 0.1667, 0.6667, 0.4154], ["Ga", 0.3333, 1.0, 0.4154], ["Ga", 0.1667, 0.1667, 0.4154], ["Ga", 0.3333, 0.5, 0.4154], ["Ga", 0.5, 0.8333, 0.4154], ["Ga", 0.5, 0.3333, 0.4154], ["Ga", 0.6667, 0.6667, 0.4154], ["Ga", 0.8333, 1.0, 0.4154], ["Ga", 0.6667, 0.1667, 0.4154], ["Ga", 0.8333, 0.5, 0.4154], ["Ga", 0.0, 0.8333, 0.4154], ["Ga", 1.0, 0.3333, 0.4154], ["N", 0.0, 0.5, 0.4023], ["N", 0.1667, 0.8333, 0.4023], ["N", 0.0, 0.0, 0.4023], ["N", 0.1667, 0.3333, 0.4023], ["N", 0.3333, 0.6667, 0.4023], ["N", 0.3333, 0.1667, 0.4023], ["N", 0.5, 0.5, 0.4023], ["N", 0.6667, 0.8333, 0.4023], ["N", 0.5, 0.0, 0.4023], ["N", 0.6667, 0.3333, 0.4023], ["N", 0.8333, 0.6667, 0.4023], ["N", 0.8333, 0.1667, 0.4023], ["Ga", 0.0, 0.5, 0.3622], ["Ga", 0.1667, 0.8333, 0.3622], ["Ga", 0.0, 0.0, 0.3622], ["Ga", 0.1667, 0.3333, 0.3622], ["Ga", 0.3333, 0.6667, 0.3622], ["Ga", 0.3333, 0.1667, 0.3622], ["Ga", 0.5, 0.5, 0.3622], ["Ga", 0.6667, 0.8333, 0.3622], ["Ga", 0.5, 0.0, 0.3622], ["Ga", 0.6667, 0.3333, 0.3622], ["Ga", 0.8333, 0.6667, 0.3622], ["Ga", 0.8333, 0.1667, 0.3622], ["N", 0.1667, 0.6667, 0.349], ["N", 0.3333, 1.0, 0.349], ["N", 0.1667, 0.1667, 0.349], ["N", 0.3333, 0.5, 0.349], ["N", 0.5, 0.8333, 0.349], ["N", 0.5, 0.3333, 0.349], ["N", 0.6667, 0.6667, 0.349], ["N", 0.8333, 1.0, 0.349], ["N", 0.6667, 0.1667, 0.349], ["N", 0.8333, 0.5, 0.349], ["N", 0.0, 0.8333, 0.349], ["N", 1.0, 0.3333, 0.349], ["H", 0.3333, 1.0, 0.3281], ["H", 0.1667, 0.1667, 0.3281], ["H", 0.3333, 0.5, 0.3281], ["H", 0.5, 0.8333, 0.3281], ["H", 0.6667, 0.6667, 0.3281], ["H", 0.6667, 0.1667, 0.3281], ["H", 0.8333, 0.5, 0.3281], ["H", 0.0, 0.8333, 0.3281], ["H", 1.0, 0.3333, 0.3281], ["Ga", 0.0027, 0.5026, 0.9958], ["Ga", 0.1669, 0.8288, 0.0002], ["Ga", 0.0017, 0.9898, 0.9982], ["Ga", 0.1674, 0.3326, 0.0051], ["Ga", 0.3372, 0.6671, 0.9987], ["Ga", 0.3354, 0.1631, 0.0005], ["Ga", 0.4964, 0.4934, 0.0018], ["Ga", 0.673, 0.842, 0.9992], ["Ga", 0.5051, 0.003, 0.9983], ["Ga", 0.6693, 0.332, 0.0079], ["Ga", 0.824, 0.6624, 0.9983], ["Ga", 0.8418, 0.1646, 0.9993], ["N", 0.1683, 0.6618, 0.0126], ["N", 0.3355, 0.9981, 0.0131], ["N", 0.1673, 0.1641, 0.0125], ["N", 0.3331, 0.4985, 0.0143], ["N", 0.5027, 0.8367, 0.0125], ["N", 0.5008, 0.3292, 0.0147], ["N", 0.6607, 0.6657, 0.0129], ["N", 0.842, 0.0011, 0.0137], ["N", 0.6739, 0.1664, 0.0136], ["N", 0.8363, 0.5009, 0.0126], ["N", 0.9967, 0.8237, 0.0133], ["N", 0.0027, 0.3375, 0.0127], ["Ga", 0.1668, 0.6656, 0.0523], ["Ga", 0.3337, 0.9987, 0.0528], ["Ga", 0.1656, 0.1647, 0.0532], ["Ga", 0.3337, 0.5013, 0.0539], ["Ga", 0.5004, 0.8338, 0.0523], ["Ga", 0.4986, 0.3328, 0.0545], ["Ga", 0.6668, 0.6678, 0.0527], ["Ga", 0.8347, 0.9997, 0.0529], ["Ga", 0.6672, 0.164, 0.0537], ["Ga", 0.8368, 0.5033, 0.0532], ["Ga", 0.9996, 0.8321, 0.0527], ["Ga", 0.9992, 0.3347, 0.053], ["N", 0.0, 0.5, 0.0664], ["N", 0.1667, 0.8333, 0.0664], ["N", 0.0, 0.0, 0.0664], ["N", 0.1667, 0.3333, 0.0664], ["N", 0.3333, 0.6667, 0.0664], ["N", 0.3333, 0.1667, 0.0664], ["N", 0.5, 0.5, 0.0664], ["N", 0.6667, 0.8333, 0.0664], ["N", 0.5, 0.0, 0.0664], ["N", 0.6667, 0.3333, 0.0664], ["N", 0.8333, 0.6667, 0.0664], ["N", 0.8333, 0.1667, 0.0664], ["Ga", 0.0, 0.5, 0.1065], ["Ga", 0.1667, 0.8333, 0.1065], ["Ga", 0.0, 0.0, 0.1065], ["Ga", 0.1667, 0.3333, 0.1065], ["Ga", 0.3333, 0.6667, 0.1065], ["Ga", 0.3333, 0.1667, 0.1065], ["Ga", 0.5, 0.5, 0.1065], ["Ga", 0.6667, 0.8333, 0.1065], ["Ga", 0.5, 0.0, 0.1065], ["Ga", 0.6667, 0.3333, 0.1065], ["Ga", 0.8333, 0.6667, 0.1065], ["Ga", 0.8333, 0.1667, 0.1065], ["N", 0.1667, 0.6667, 0.1196], ["N", 0.3333, 1.0, 0.1196], ["N", 0.1667, 0.1667, 0.1196], ["N", 0.3333, 0.5, 0.1196], ["N", 0.5, 0.8333, 0.1196], ["N", 0.5, 0.3333, 0.1196], ["N", 0.6667, 0.6667, 0.1196], ["N", 0.8333, 1.0, 0.1196], ["N", 0.6667, 0.1667, 0.1196], ["N", 0.8333, 0.5, 0.1196], ["N", 0.0, 0.8333, 0.1196], ["N", 1.0, 0.3333, 0.1196], ["Ga", 0.1667, 0.6667, 0.1597], ["Ga", 0.3333, 1.0, 0.1597], ["Ga", 0.1667, 0.1667, 0.1597], ["Ga", 0.3333, 0.5, 0.1597], ["Ga", 0.5, 0.8333, 0.1597], ["Ga", 0.5, 0.3333, 0.1597], ["Ga", 0.6667, 0.6667, 0.1597], ["Ga", 0.8333, 1.0, 0.1597], ["Ga", 0.6667, 0.1667, 0.1597], ["Ga", 0.8333, 0.5, 0.1597], ["Ga", 0.0, 0.8333, 0.1597], ["Ga", 1.0, 0.3333, 0.1597], ["N", 0.0, 0.5, 0.1728], ["N", 0.1667, 0.8333, 0.1728], ["N", 0.0, 0.0, 0.1728], ["N", 0.1667, 0.3333, 0.1728], ["N", 0.3333, 0.6667, 0.1728], ["N", 0.3333, 0.1667, 0.1728], ["N", 0.5, 0.5, 0.1728], ["N", 0.6667, 0.8333, 0.1728], ["N", 0.5, 0.0, 0.1728], ["N", 0.6667, 0.3333, 0.1728], ["N", 0.8333, 0.6667, 0.1728], ["N", 0.8333, 0.1667, 0.1728], ["Ga", 0.0, 0.5, 0.2129], ["Ga", 0.1667, 0.8333, 0.2129], ["Ga", 0.0, 0.0, 0.2129], ["Ga", 0.1667, 0.3333, 0.2129], ["Ga", 0.3333, 0.6667, 0.2129], ["Ga", 0.3333, 0.1667, 0.2129], ["Ga", 0.5, 0.5, 0.2129], ["Ga", 0.6667, 0.8333, 0.2129], ["Ga", 0.5, 0.0, 0.2129], ["Ga", 0.6667, 0.3333, 0.2129], ["Ga", 0.8333, 0.6667, 0.2129], ["Ga", 0.8333, 0.1667, 0.2129], ["N", 0.1667, 0.6667, 0.2261], ["N", 0.3333, 1.0, 0.2261], ["N", 0.1667, 0.1667, 0.2261], ["N", 0.3333, 0.5, 0.2261], ["N", 0.5, 0.8333, 0.2261], ["N", 0.5, 0.3333, 0.2261], ["N", 0.6667, 0.6667, 0.2261], ["N", 0.8333, 1.0, 0.2261], ["N", 0.6667, 0.1667, 0.2261], ["N", 0.8333, 0.5, 0.2261], ["N", 0.0, 0.8333, 0.2261], ["N", 1.0, 0.3333, 0.2261], ["H", 0.3333, 1.0, 0.247], ["H", 0.1667, 0.1667, 0.247], ["H", 0.3333, 0.5, 0.247], ["H", 0.5, 0.8333, 0.247], ["H", 0.6667, 0.6667, 0.247], ["H", 0.6667, 0.1667, 0.247], ["H", 0.8333, 0.5, 0.247], ["H", 0.0, 0.8333, 0.247], ["H", 1.0, 0.3333, 0.247], ["La", 0.4709, 0.2591, 0.7687], ["Nb", 0.8215, 0.9985, 0.6398], ["O", 0.9557, 0.5475, 0.8453], ["O", 0.7474, 0.1217, 0.7313], ["O", 0.6403, 0.5513, 0.8588], ["La", 0.4937, 0.3307, 0.6465], ["O", 0.1471, 0.4772, 0.8775], ["O", 0.7205, 0.8144, 0.9055], ["O", 0.3228, 0.1672, 0.9114], ["La", 0.1334, 0.9394, 0.7989], ["O", 0.1324, 0.3867, 0.777], ["O", 0.9181, 0.2376, 0.8225], ["O", 0.6203, 0.7431, 0.8012], ["Nb", 0.1583, 0.2526, 0.7531], ["La", 0.5036, 0.6791, 0.6438], ["O", 0.4875, 0.5016, 0.614], ["O", 0.0446, 0.7362, 0.7688], ["O", 0.7779, 0.3982, 0.9007], ["O", 0.7833, 0.6366, 0.9618], ["O", 0.3012, 0.8343, 0.7263], ["O", 0.3542, 0.6476, 0.9624], ["O", 0.6596, 0.3046, 0.6703], ["O", 0.008, 0.4963, 0.6134], ["La", 0.0935, 0.3832, 0.6938], ["O", 0.3831, 0.0315, 0.7872], ["O", 0.4636, 0.4418, 0.9121], ["O", 0.7315, 0.9276, 0.8534], ["O", 0.3085, 0.146, 0.6723], ["La", 0.4963, 0.5632, 0.716], ["La", 0.4078, 0.533, 0.8688], ["La", 0.7257, 0.3205, 0.7144], ["La", 0.1589, 0.6289, 0.7497], ["O", 0.5338, 0.051, 0.9621], ["La", 0.1887, 0.0613, 0.8707], ["O", 0.6643, 0.3437, 0.6128], ["La", 0.8681, 0.2684, 0.7736], ["O", 0.9708, 0.4957, 0.6731], ["O", 0.6955, 0.8375, 0.6128], ["La", 0.5016, 0.0258, 0.8245], ["O", 0.2459, 0.2056, 0.7872], ["La", 0.8182, 0.9754, 0.8091], ["O", 0.3449, 0.6986, 0.6136], ["La", 0.2565, 0.0062, 0.7105], ["O", 0.5017, 0.5069, 0.7673], ["O", 0.4269, 0.8224, 0.8516], ["La", 0.8229, 0.7918, 0.8656], ["O", 0.3486, 0.5262, 0.8214], ["La", 0.1884, 0.7038, 0.8607], ["O", 0.7155, 0.5326, 0.7217], ["La", 0.8985, 0.0228, 0.9323], ["La", 0.1633, 0.668, 0.6465], ["O", 0.9127, 0.1671, 0.6628], ["O", 0.821, 0.1519, 0.9041], ["O", 0.7908, 0.1247, 0.6121], ["O", 0.3445, 0.1677, 0.9633], ["La", 0.5593, 0.3188, 0.8821], ["La", 0.5222, 0.9487, 0.7484], ["Nb", 0.3388, 0.3038, 0.938], ["La", 0.5684, 0.6638, 0.9401], ["O", 0.0432, 0.0396, 0.8349], ["O", 0.6469, 0.2693, 0.8428], ["La", 0.826, 0.3201, 0.6404], ["La", 0.8651, 0.6834, 0.6838], ["O", 0.5017, 0.1468, 0.7317], ["O", 0.29, 0.2091, 0.7367], ["O", 0.1748, 0.7476, 0.9071], ["O", 0.2409, 0.9308, 0.8402], ["O", 0.3764, 0.717, 0.7738], ["O", 0.4199, 0.6827, 0.9057], ["La", 0.3463, 0.9846, 0.9339], ["O", 0.9839, 0.1086, 0.7729], ["O", 0.4535, 0.4447, 0.9658], ["O", 0.0145, 0.9596, 0.9621], ["O", 0.2881, 0.5676, 0.6713], ["O", 0.6651, 0.9177, 0.6628], ["O", 0.1745, 0.8165, 0.9633], ["O", 0.9674, 0.4262, 0.7321], ["Nb", 0.4496, 0.6143, 0.7897], ["O", 0.9865, 0.0347, 0.6122], ["La", 0.1425, 0.9991, 0.6413], ["O", 0.6988, 0.8695, 0.9625], ["La", 0.5866, 0.917, 0.8879], ["O", 0.8776, 0.7657, 0.811], ["O", 0.1753, 0.3063, 0.9384], ["La", 0.1521, 0.2867, 0.8204], ["O", 0.2555, 0.4424, 0.7299], ["O", 0.0417, 0.1808, 0.7215], ["O", 0.5919, 0.5686, 0.6724], ["O", 0.146, 0.8265, 0.6134], ["La", 0.8214, 0.9809, 0.7084], ["La", 0.1899, 0.5558, 0.9276], ["O", 0.6633, 0.0474, 0.7904], ["La", 0.7686, 0.5117, 0.8217], ["O", 0.8985, 0.9028, 0.6612], ["La", 0.8186, 0.6801, 0.7586], ["O", 0.3126, 0.2962, 0.8586], ["O", 0.5325, 0.0969, 0.9021], ["O", 0.9885, 0.5017, 0.9583], ["O", 0.8683, 0.1746, 0.9628], ["O", 0.9143, 0.8271, 0.7205], ["O", 0.1133, 0.8241, 0.6737], ["La", 0.7424, 0.2454, 0.9359], ["O", 0.0047, 0.9016, 0.899], ["La", 0.9802, 0.7335, 0.9359], ["La", 0.8938, 0.3251, 0.8657], ["O", 0.6176, 0.7918, 0.729], ["O", 0.7347, 0.3983, 0.7785], ["O", 0.3305, 0.1665, 0.6131]]}, "definitions": "The barrier for holes is the channel's valence edge less the insulator's, and that for electrons is the insulator's conduction edge less the channel's. By our own rule, the glass's valence edge passes over one filled level for every 20 anions, which in oxides usually puts it 0.2 to 0.7 eV under the highest, and with nitrogen can put it further. Its conduction edge passes over up to as many empty levels that are spread over fewer than ten atoms.", "run_times": ["r²SCAN and HSE06 on the channel's crystal (4 atoms): 11 s on 16 vCPUs (Intel Xeon).", "melt, quench and vibrations of the glass with PET-MAD, 6 runs (94 atoms): 1,575 to 2,378 s each on 4 vCPUs (AMD EPYC).", "r²SCAN relaxation of the glass in the DFT code, 6 runs (94 atoms): 323 to 930 s each on 16 vCPUs (Intel Xeon).", "levels of the glass in the DFT code, once with HSE06 and twice with dielectric-dependent PBE0, 6 runs (94 atoms): 277 to 584 s each on 16 vCPUs (AMD EPYC, Intel Xeon).", "melt and quench of the insulator on the channel with PET-MAD, 10 runs (276 atoms): 1,076 to 1,831 s each on 16 vCPUs (AMD EPYC).", "r²SCAN relaxation of the stack in the DFT code, 10 runs (366 atoms): 473 to 1,380 s each on 16 vCPUs (AMD EPYC, Intel Xeon)."]}